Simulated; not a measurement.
{"formula": "Sr3La3Zn2RuO12", "space_group": "Cm", "property": "electric field gradients and quadrupole couplings", "method": {"name": "r²SCAN", "program": "dft", "known_error": "In our tests on 74 crystals, none a known magnet or with a U, 83 quadrupole couplings lay typically 10% from the measured ones, but small ones can be far off, and in four salts with nearly degenerate d orbitals Fe's Mössbauer splittings were mostly 1.6 to 3 times too large."}, "notes": ["The gradients are for atoms at rest. Vzz is the tensor's principal value of largest size. A coupling is the size of eQVzz/h, for the isotope's tabulated quadrupole moment Q (Stone, IAEA, INDC(NDS)-0833, 2021). A site's number counts its element's sites in the structure's order.", "The gradients are those of the magnetic state, whose order, uneven filling of the orbitals or slight distortion can give a site a gradient or an asymmetry that the structure's symmetry forbids. Where it makes a site's atoms differ, the largest is given. An NQR line leaves out the hyperfine field of that order, which would split it.", "The remaining notes are on the crystal's structure and ground state.", "r²SCAN can choose the wrong magnetic order, or give one to a crystal that really has none."], "caution": "The crystal's structure or ground state is in some doubt; see the notes after the results.", "structure": {"cell": {"a": 12.683, "b": 5.532, "c": 10.441, "beta": 127.2}, "sites": [["Sr", "2a", 0, 0, 0], ["Sr", "2a", 0.0498, 0, 0.6666], ["Sr", "2a", 0.3349, 0, 0.6617], ["La", "2a", 0.3743, 0, 0.3084], ["La", "2a", 0.6559, 0, 0.3139], ["La", "2a", 0.7253, 0, 0.0074], ["Zn", "2a", 0.0347, 0, 0.3291], ["Zn", "2a", 0.3624, 0, 0.9933], ["Ru", "2a", 0.6886, 0, 0.6606], ["O", "2a", 0.1939, 0, 0.0086], ["O", "2a", 0.2089, 0, 0.3421], ["O", "2a", 0.5385, 0, 0.6763], ["O", "2a", 0.541, 0, 0.0023], ["O", "2a", 0.8298, 0, 0.3047], ["O", "2a", 0.8376, 0, 0.6429], ["O", "4b", 0.0975, 0.257, 0.4953], ["O", "4b", 0.2731, 0.2547, 0.8226], ["O", "4b", 0.4434, 0.2484, 0.1646]], "relaxed_in": "r²SCAN", "starting_structure": "a calculated one from the Materials Project"}, "values": {"sites": {"Sr1": {"Vzz_1e21_V_per_m2": -8.09, "asymmetry": 0.63, "isotope": "87Sr", "quadrupole_coupling_size_MHz": 59.7, "highest_NQR_line_MHz": 9.62}, "Sr2": {"Vzz_1e21_V_per_m2": -3.24, "asymmetry": 0.7, "isotope": "87Sr", "quadrupole_coupling_size_MHz": 23.9, "highest_NQR_line_MHz": 3.82}, "Sr3": {"Vzz_1e21_V_per_m2": -3.83, "asymmetry": 0.34, "isotope": "87Sr", "quadrupole_coupling_size_MHz": 28.3, "highest_NQR_line_MHz": 4.67}, "La1": {"Vzz_1e21_V_per_m2": -16.3, "asymmetry": 0.23, "Vzz_axis": "towards a neighbouring O", "isotope": "139La", "quadrupole_coupling_size_MHz": 81.0, "highest_NQR_line_MHz": 17.3}, "La2": {"Vzz_1e21_V_per_m2": -17.9, "asymmetry": 0.35, "Vzz_axis": "at 13° to its shortest bond (to O)", "isotope": "139La", "quadrupole_coupling_size_MHz": 89.3, "highest_NQR_line_MHz": 18.9}, "La3": {"Vzz_1e21_V_per_m2": -12.7, "asymmetry": 0.6, "Vzz_axis": "towards a neighbouring O", "isotope": "139La", "quadrupole_coupling_size_MHz": 63.2, "highest_NQR_line_MHz": 13.0}, "Zn1": {"Vzz_1e21_V_per_m2": 6.54, "asymmetry": 0.1, "isotope": "67Zn", "quadrupole_coupling_size_MHz": 19.3, "highest_NQR_line_MHz": 5.78}, "Zn2": {"Vzz_1e21_V_per_m2": 4.54, "asymmetry": 0.01, "isotope": "67Zn", "quadrupole_coupling_size_MHz": 13.4, "highest_NQR_line_MHz": 4.01}, "Ru": {"Vzz_1e21_V_per_m2": 7.01, "asymmetry": 0.04, "isotope": "101Ru", "quadrupole_coupling_size_MHz": 78.0, "highest_NQR_line_MHz": 23.4}, "O1": {"Vzz_1e21_V_per_m2": -1.67, "asymmetry": 0.31, "isotope": "17O", "quadrupole_coupling_size_MHz": 1.03, "highest_NQR_line_MHz": 0.305}, "O2": {"Vzz_1e21_V_per_m2": 0.58, "asymmetry": 0.51, "isotope": "17O", "quadrupole_coupling_size_MHz": 0.362, "highest_NQR_line_MHz": 0.104}, "O3": {"Vzz_1e21_V_per_m2": 5.95, "asymmetry": 0.05, "isotope": "17O", "quadrupole_coupling_size_MHz": 3.68, "highest_NQR_line_MHz": 1.1}, "O4": {"Vzz_1e21_V_per_m2": -0.77, "asymmetry": 0.55, "isotope": "17O", "quadrupole_coupling_size_MHz": 0.477, "highest_NQR_line_MHz": 0.136}, "O5": {"Vzz_1e21_V_per_m2": -2.75, "asymmetry": 0.48, "isotope": "17O", "quadrupole_coupling_size_MHz": 1.7, "highest_NQR_line_MHz": 0.489}, "O6": {"Vzz_1e21_V_per_m2": 5.78, "asymmetry": 0.03, "isotope": "17O", "quadrupole_coupling_size_MHz": 3.58, "highest_NQR_line_MHz": 1.07}, "O7": {"Vzz_1e21_V_per_m2": 6.47, "asymmetry": 0.16, "isotope": "17O", "quadrupole_coupling_size_MHz": 4.0, "highest_NQR_line_MHz": 1.19}, "O8": {"Vzz_1e21_V_per_m2": 6.88, "asymmetry": 0.17, "isotope": "17O", "quadrupole_coupling_size_MHz": 4.26, "highest_NQR_line_MHz": 1.27}, "O9": {"Vzz_1e21_V_per_m2": 3.56, "asymmetry": 0.43, "isotope": "17O", "quadrupole_coupling_size_MHz": 2.21, "highest_NQR_line_MHz": 0.641}}}, "ground_state": {"method": "r²SCAN", "program": "dft", "energy_above_hull_meV_per_atom": 18, "magnetic_order": "antiferromagnetic"}, "notes_on_the_results": {"notes": ["The remaining notes are on the crystal's structure and ground state.", "Without a U, the gap in r²SCAN of a compound with moments on an open d shell can be several times too narrow.", "The ground state leaves out spin–orbit coupling, which is strong on Ru, and can change or remove the moments, and with them the order and any gap."]}, "run_times": {"this_property": ["r²SCAN single point with electric field gradients (42 atoms, 96 k-points, spin-polarised): 2.4 min on 16 vCPUs (AMD EPYC)."]}}